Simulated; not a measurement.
{"step": "Cu(hfac)(cod)* → Cu(CF3C(O)CC(CF3)O)(cod)* + H*", "covered_by": "Al*, 29 in the cell, or 15.9 a nm²", "abbreviations": {"cod": "1,5-cyclooctadiene, C8H12", "hfac": "hexafluoroacetylacetonate, C5HO2F6"}, "face": "θ-CuAl₂(001)", "about": "Part of a network of reactions for the thermal atomic layer deposition of CuAl2 on itself. The slab was cut from the crystal at rev-vdW-DF2's lattice (a = 6.044, c = 4.870 Å), and is 7.1 Å thick, with its lowest 55% of atoms held and Al outermost. In rev-vdW-DF2 it had the lowest surface energy of 29 endings of 9 low-index faces that aren't polar, each in its smallest cell, at chemical potentials midway between those of the film's equilibria with its two neighbouring solids. In rev-vdW-DF2's tests of this slab with Cl, CO and an adatom, a finer k-mesh than the energies' moved an energy of adsorption by up to 0.07 eV (5.8%), a wider cell (where the site was the same) by 0.02 eV (1.8%), and more held layers by 0.10 eV (8.0%), where the percentages are of those energies' mean size. The film is taken to be this form of the crystal, though it may grow in another, or be amorphous.", "method": "Plane-wave PAW DFT in our DFT code. rev-vdW-DF2 made the structures and vibrations, from starts that learned potentials proposed, and r²SCAN+rVV10, optB88-vdW and RPBE are single points on those structures. optB88-vdW is close kin to rev-vdW-DF2, so their agreement shows little. RPBE has no dispersion, so it binds large fragments too weakly, to the slab and to each other. A star marks what is adsorbed. Energies are electronic, with no zero-point energy unless they say so. PET-MAD ran with D3 dispersion. The slab is Al80Cu30, with its lowest 60 atoms held, in a cell of 1.83 nm² by 30 Å, with a dipole correction. Its k-mesh is 2×2 shifted for structures and 3×3 for energies, which are extrapolated from a Gaussian smearing of 0.2 eV. Each energy had a search for lower electronic states. rev-vdW-DF2's also tested for a magnet, and the other methods have spin only where it found one. In a bond or a structure the slab's atoms are marked (s) and the layer's (l), and z is from the slab's highest atom under the layer alone. Atoms count as bonded within 1.22 times the sum of their covalent radii plus 0.1 Å, and hollows of different stacking aren't told apart. Wavenumbers are with the slab held still, so by the reduced mass the stretch of a bond to one of its atoms is too low, by up to about half where that atom is much the lighter. The layer is held still too, so the stretch of a heavy atom's bond to one of its light atoms can be several times too low. The layer serves as the surface. Its atoms stay near their places in the lowest arrangement found in which all touch the slab, and none of the slab's moves by over about 1.8 Å. Each energy is taken against that layer alone. Whatever the equation names is added to the whole layer. Whether such a layer would form, or last at a process's temperature, isn't tested here. Each reactant and product is at its lowest found, in a cell of its own with the whole layer. But Cu(hfac)(cod)* was sought by landing the free molecule, so a lower form may lie behind a barrier. A path may pass through such a form, and the values still count from the given one.", "the_layer_alone_in_rev-vdW-DF2": {"copies_by_their_bonds": {"Al to 4 Al and 1 Cu": 9, "Al to 2 Al": 7, "Al to 1 Al": 7, "no bond to the slab": 3, "Al to 3 Al": 2, "Al to 3 Al and 1 Cu": 1}, "contacts_of_bonding_length_between_copies": {"Al–Al": 73}}, "search": "The learned potential PET-MAD began 18 scans and 40 guesses with the bonds half made, and refined the lowest. DFT tried 3 of its lowest paths, and a lower one may exist. Moves between sites are taken to be faster than the step.", "known_errors": ["Against 15 barriers of small molecules on Ru, Rh, Ir and NiAl, derived from measurements (three are those of functionals that match molecular beams, one of them RPBE), the mean absolute error was 0.41 eV (46% of the mean size) in rev-vdW-DF2, 0.50 (55%) in r²SCAN+rVV10, 0.35 (39%) in optB88-vdW and 0.16 (18%) in RPBE. On average rev-vdW-DF2 put the 7 from the gas 0.56 eV (77%) too low, the 5 splittings on the surface 0.29 eV (31%) too low and the 3 recombinations 0.28 eV (22%) too high. In rev-vdW-DF2, 29 differences between them of over 0.2 eV (0.87 on average) were 58% off, and 86% had the right sign. So rev-vdW-DF2 missed our pass mark (0.2 eV and 25%, with differences under 50% off and 85% right in sign). RPBE met it. Trends between faces are barely tested. No measured case had a halogen, a precursor or a large ligand, or was on Mo or a silicide.", "In all 26 whole reactions that were checked against tabulated enthalpies (of metal halides, carbonyls and RuO₄), all four methods put the way from the gaseous precursor to the film too far uphill, by a mean 1.6 to 1.9 eV a molecule (47% to 57% of the mean size). Their spread doesn't show this error, and how it's shared among the steps is unknown.", "That check is of clean faces. Among spectators only two values were checked, water's binding among O on Ru and CO's barrier to burning among O on Rh (with 0.44 of a layer, against the measured 0.5), and the mean absolute error was 0.18 eV (20% of the mean size) in rev-vdW-DF2, 0.33 (37%) in r²SCAN+rVV10, 0.18 (21%) in optB88-vdW and 0.27 (30%) in RPBE. These are too few for a pass.", "A lower arrangement may exist. A fragment that is no step's reactant has seldom had such a start.", "It found one for 1 of the 2 that had none.", "In 14 random cases with no spin in the narrower cells, VASP's r²SCAN+rVV10 gave the saddles' heights over their two ends within 0.008 eV of this program's on average (1.0% of their mean size), and 0.04 eV at worst."], "outcome": "The top is a saddle that was converged on DFT's forces, with a negative curvature along its mode. DFT relaxations from its two sides gave the structures before and after it. Those could stop at 0.05 eV/Å, so either may be a shelf and no true minimum.", "top_above_the_reactants_eV": {"covered": {"rev-vdW-DF2": 2.41, "r²SCAN+rVV10": 2.54, "optB88-vdW": 2.41, "RPBE": 2.69, "range": "0.28 eV, 11% of their mean size (0.13 eV without RPBE)"}, "clean": {"r²SCAN+rVV10": 2.09, "optB88-vdW": 2.05, "RPBE": 1.99}}, "top_above_the_free_molecule_eV": {"covered": {"rev-vdW-DF2": -0.5, "r²SCAN+rVV10": -0.54, "optB88-vdW": -0.85, "RPBE": 1.83, "range": "2.68 eV, 288% of their mean size (0.35 eV without RPBE)", "signs": "differ, but only by RPBE's"}, "clean": {"r²SCAN+rVV10": -1.19, "optB88-vdW": -1.39, "RPBE": 1.21}}, "rise_of_the_top_from_the_clean_face_eV": {"r²SCAN+rVV10": 0.64, "optB88-vdW": 0.53, "RPBE": 0.62, "signs": "agree"}, "rates": {"about": "By transition-state theory, at kT/h over the highest in free energy of the top and the two sides, with no tunnelling, diffusion or count of equivalent paths. Where two fragments meet, a constant is per site, and is to be multiplied by both coverages. The adsorbate's atoms vibrate harmonically on a rigid slab, with imaginary modes and those under 50 cm⁻¹ raised to that, which understates the entropy of what is loosely bound. They leave out the layer's own vibrations and the entropy of its arrangements. The products apart have no energy here, so no rise to them is counted.", "°C": [200, 300, 400], "forward": {"rev-vdW-DF2_zero_point_change_to_the_top_eV": -0.22, "rev-vdW-DF2_prefactor_over_the_top_at_300_°C_per_s": "4.6e+12", "log10_rate_constant_per_s": {"rev-vdW-DF2": [-10.7, -6.6, -3.7], "r²SCAN+rVV10": [-12.1, -7.7, -4.6], "optB88-vdW": [-10.7, -6.6, -3.6], "RPBE": [-13.7, -9.0, -5.7], "range": [3.0, 2.4, 2.1], "range_without_RPBE": [1.4, 1.1, 1.0]}}, "from_the_gas": {"about": "Of an ideal gas that is trapped at every collision, and then either leaves or takes this step, on 15 sites a nm².", "collisions_per_site_and_s_at_10_Pa": [4100.0, 3800.0, 3500.0], "log10_chance_per_collision": {"rev-vdW-DF2": [0.0, -0.4, -0.9], "r²SCAN+rVV10": [0.0, -0.2, -0.7], "optB88-vdW": [0.0, 0.0, 0.0], "RPBE": [-23.7, -20.6, -18.3], "range": [23.7, 20.6, 18.3], "range_without_RPBE": [0.0, 0.4, 0.9]}}}, "in_rev-vdW-DF2": {"apart": {"Cu(hfac)(cod)*": "Cu to 2 Al; O to 1 Al (×2); C to 1 Al"}, "along_the_path": {"before": {"eV_against_the_top_on_the_structures_mesh": -2.37, "parting_C24–H25_Å": 1.09, "bonded": "O to 1 Al (×2); C to 1 Al"}, "top": {"eV_against_the_top_on_the_structures_mesh": 0.0, "parting_C24–H25_Å": 1.89, "bonded": "O to 1 Al (×2); C to 1 Al (×2); H to 2 Al"}, "after": {"eV_against_the_top_on_the_structures_mesh": -1.25, "parting_C24–H25_Å": 3.2, "bonded": "O to 1 Al (×2); C to 1 Al (×2); H to 2 Al"}}, "at_the_top": {"bonds_to_the_slab_Å": {"O22–Al(l)": [1.82], "C24–Al(l)": [2.41], "H25–Al(l)": [1.93, 1.96], "C26–Al(l)": [2.07], "O27–Al(l)": [1.81]}, "own_bonds_Å": {"Cu1–C2": 2.07, "Cu1–C4": 2.06, "C2–C4": 1.39, "C4–C6": 1.52, "C6–C9": 1.55, "Cu1–C12": 2.32, "C9–C12": 1.51, "C12–C14": 1.36, "C14–C16": 1.5, "C2–C19": 1.51, "C16–C19": 1.55, "Cu1–O22": 2.04, "O22–C23": 1.43, "C23–C24": 1.34, "C24–C26": 1.44, "Cu1–O27": 2.05, "C26–O27": 1.46, "C26–C28": 1.51, "C28–F29": 1.36, "C28–F30": 1.37, "C28–F31": 1.36, "C23–C32": 1.5, "C32–F33": 1.37, "C32–F34": 1.35, "C32–F35": 1.38}, "bader_charge_e": -2.76, "bader_charges_e": {"Cu1": 0.67, "C2": -0.12, "C4": -0.11, "C6": 0.05, "C9": 0.04, "C12": -0.09, "C14": -0.07, "C16": 0.05, "C19": 0.05, "O22": -1.29, "C23": 0.38, "C24": -0.19, "C26": -0.04, "O27": -1.27, "C28": 1.68, "F29": -0.65, "F30": -0.63, "F31": -0.65, "C32": 1.68, "F33": -0.62, "F34": -0.65, "F35": -0.66}, "work_function_eV": {"the_layer_alone": 4.29, "with_it": 4.15}, "wavenumbers_cm-1": "859i 34 40 41 47 51 55 56 58 61 68 86 103 119 126 149 168 178 184 203 221 248 261 273 294 309 319 337 377 388 413 425 449 458 475 480 496 520 524 549 579 608 617 651 664 682 708 725 728 747 751 771 805 812 845 856 878 889 927 944 963 967 974 985 990 996 1021 1042 1060 1070 1070 1103 1145 1166 1174 1175 1212 1220 1250 1253 1290 1298 1327 1332 1362 1386 1417 1423 1439 1469 1507 1546 1603 2903 2920 2944 2956 2964 2966 2970 2985 2996 3012 3051 3085", "structure_Å": "Cu1 0.00 0.00 5.48; C2 1.36 1.55 5.57; H3 1.30 2.02 4.58; C4 2.03 0.33 5.63; H5 2.41 -0.05 4.68; C6 2.58 -0.33 6.88; H7 3.44 -0.95 6.59; H8 2.97 0.44 7.56; C9 1.56 -1.24 7.62; H10 1.93 -1.44 8.64; H11 1.53 -2.22 7.11; C12 0.14 -0.72 7.68; H13 -0.64 -1.49 7.66; C14 -0.26 0.56 7.84; H15 -1.34 0.75 7.88; C16 0.64 1.75 8.04; H17 0.13 2.48 8.69; H18 1.55 1.45 8.57; C19 1.00 2.46 6.72; H20 0.15 3.08 6.40; H21 1.83 3.17 6.90; O22 -1.89 0.62 5.03; C23 -2.89 -0.39 5.22; C24 -2.73 -1.73 5.17; H25 -4.07 -2.80 4.40; C26 -1.57 -2.49 4.77; O27 -0.29 -1.82 4.60; C28 -1.32 -3.77 5.54; F29 -0.33 -4.51 4.97; F30 -0.93 -3.58 6.84; F31 -2.43 -4.56 5.59; C32 -4.16 0.25 5.68; F33 -4.06 0.70 6.97; F34 -5.22 -0.59 5.64; F35 -4.49 1.36 4.94; Al(l) -1.66 1.48 3.45; Al(l) -2.66 -2.85 3.04; Al(l) -5.14 -3.90 3.21; Al(l) 0.11 -1.66 2.84"}}, "notes": ["The two faces' tops are bound in unlike ways, so their difference includes a change of path."], "doubts": ["Some of these results are doubtful; see the notes after them."], "notes_on_the_results": {"doubts": ["Cu(hfac)(cod)* moves an atom of the slab or the layer by 1.56 Å, so it doesn't simply lie on the face as that was cut.", "In rev-vdW-DF2 4 of 5 starts of Cu(hfac)(cod)* on the clean face didn't stay as they were. The lowest of those became Cu(cod)* + hfac*, 0.62 eV below the given state, which may be short-lived.", "On PET-MAD 19 of 112 starts of Cu(hfac)(cod)* on the clean face broke up, so it may split as it lands. Its state is only the lowest that stayed whole.", "The top moves an atom of the slab or the layer by 0.86 Å, so it doesn't simply lie on the face as that was cut."]}, "run_times": ["a search for a fragment's layers with the learned potential PET-MAD (140 atoms): 4,751 s on 16 vCPUs (AMD EPYC).", "anneals by molecular dynamics, and relaxations with a learned potential, and not DFT (139 atoms): 157 s on one shared H100.", "relaxations with a learned potential, and not DFT (139 atoms): 3 s on one shared H100.", "rev-vdW-DF2 relaxation of a slab in our DFT code, 5 runs (139 atoms): 76 to 296 s each on 16 vCPUs (AMD EPYC, Intel Xeon).", "rev-vdW-DF2 single point on a slab in our DFT code, with a search for lower electronic states, 2 runs (139 atoms): 48 to 547 s each on 16 vCPUs (AMD EPYC, Intel Xeon).", "a search for a fragment's poses with the learned potential PET-MAD (174 atoms): 3,572 s on 16 vCPUs (Intel Xeon).", "a search for a step's saddles with the learned potential PET-MAD (174 atoms): 3,190 s on 16 vCPUs (Intel Xeon).", "rev-vdW-DF2 search for a saddle and its ends in our DFT code, with the learned potential PET-MAD choosing the steps (174 atoms): 2,686 s on 16 vCPUs (AMD EPYC).", "a run of our DFT code that needed more memory, 2 runs (139 to 174 atoms): 239 to 433 s each on 16 vCPUs (AMD EPYC, Intel Xeon).", "rev-vdW-DF2 single point on a slab in our DFT code, with a search for lower electronic states, 2 runs (139 to 174 atoms): 211 to 290 s each on 32 vCPUs (AMD EPYC, Intel Xeon).", "r²SCAN+rVV10 single point on a slab in our DFT code, with a search for lower electronic states, 2 runs (139 to 174 atoms): 388 to 929 s each on 16 vCPUs (Intel Xeon).", "optB88-vdW single point on a slab in our DFT code, with a search for lower electronic states, 2 runs (139 to 174 atoms): 80 to 186 s each on 16 vCPUs (AMD EPYC, Intel Xeon).", "RPBE single point on a slab in our DFT code, with a search for lower electronic states, 2 runs (139 to 174 atoms): 86 to 186 s each on 16 vCPUs (AMD EPYC, Intel Xeon).", "rev-vdW-DF2 force constants of an adsorbate by finite differences in our DFT code, 6 runs (174 atoms): 877 to 2,714 s each on 16 vCPUs (AMD EPYC, Intel Xeon)."]}